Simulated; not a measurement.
{"material": "amorphous Zn₄₇Sn₃₇Ga₁₆ oxide", "nominal_atomic_percent": {"Ga": 6.53, "O": 59.18, "Sn": 15.1, "Zn": 19.18}, "how_its_cells_were_made": "The learned potential PET-MAD-S 1.6 cooled 6 melts of about 99 atoms (starting temperature 3200 to 3700 K) at 70 to 81 K/ps, with its pressure corrected to DFT's, to 45% of their starting temperature, and then to 300 K in a few ps. VASP, in r²SCAN+rVV10 without spin, then relaxed each glass's atoms and volume at 0 K. Springs kept the hot anions from pairing. So fast a quench leaves more disorder than a real glass has, and the composition may really crystallise or unmix.", "cell": "Number 1 of 6. One cell's values scatter about the glass's.", "atoms_in_the_cell": {"Ga": 6, "O": 58, "Sn": 15, "Zn": 19}, "structure": {"method": "A learned potential's quench, last relaxed in r²SCAN+rVV10 by our DFT code.", "cubic_cell_side_angstrom": 10.636, "positions_angstrom": {"Ga": [[3.37, 9.0, 0.1], [5.03, 6.16, 3.74], [2.6, 3.92, 8.99], [8.56, 9.7, 2.9], [0.88, 1.59, 8.19], [10.15, 7.78, 8.02]], "O": [[7.07, 2.53, 5.5], [5.43, 0.66, 5.07], [10.52, 0.78, 9.73], [4.13, 4.03, 10.07], [7.71, 3.13, 2.88], [2.81, 8.5, 6.19], [6.13, 6.95, 2.31], [1.64, 5.0, 10.11], [4.31, 7.84, 9.63], [3.94, 5.69, 5.36], [2.13, 2.16, 9.51], [4.98, 1.46, 10.08], [9.9, 0.03, 1.9], [8.31, 5.44, 1.29], [7.69, 10.04, 6.5], [6.03, 7.49, 7.26], [9.99, 1.58, 7.09], [9.03, 4.28, 6.73], [3.38, 10.05, 3.97], [0.01, 6.34, 1.51], [2.97, 2.45, 4.53], [7.85, 1.29, 0.59], [2.14, 7.77, 0.6], [7.17, 6.97, 9.93], [0.51, 0.28, 4.67], [6.79, 10.37, 2.61], [1.4, 7.47, 8.15], [8.67, 0.64, 4.15], [6.44, 4.68, 8.0], [9.66, 8.67, 9.62], [4.55, 9.75, 1.23], [10.61, 9.23, 6.85], [1.81, 1.25, 2.08], [1.54, 3.33, 7.38], [4.63, 2.31, 7.49], [7.15, 1.87, 8.43], [5.07, 10.13, 7.53], [5.64, 8.47, 4.68], [6.68, 6.02, 4.93], [3.65, 7.33, 3.1], [9.03, 3.56, 9.73], [1.77, 5.08, 2.95], [6.96, 9.91, 9.96], [4.7, 4.54, 2.91], [2.22, 0.6, 7.24], [2.46, 10.14, 9.68], [6.44, 3.87, 0.29], [0.02, 3.16, 4.21], [0.82, 5.82, 5.75], [8.84, 7.16, 6.74], [5.18, 1.77, 2.27], [8.55, 8.3, 4.17], [10.2, 3.07, 1.6], [0.76, 7.95, 3.75], [9.69, 6.19, 9.11], [8.53, 8.67, 1.3], [3.38, 5.52, 7.98], [9.19, 5.53, 4.03]], "Sn": [[0.08, 1.48, 3.09], [5.69, 3.18, 9.11], [4.37, 9.64, 5.64], [9.57, 0.03, 5.93], [9.1, 7.06, 0.24], [1.83, 7.0, 2.37], [10.47, 4.66, 2.8], [6.08, 8.4, 9.0], [7.28, 7.98, 5.74], [6.77, 1.58, 3.72], [9.07, 10.35, 10.61], [6.28, 1.12, 6.83], [8.26, 3.28, 0.94], [5.99, 0.45, 0.8], [2.44, 6.53, 6.54]], "Zn": [[7.83, 6.51, 3.09], [3.14, 4.2, 4.02], [0.2, 3.95, 6.06], [8.17, 5.57, 7.99], [10.13, 7.05, 4.98], [4.68, 3.53, 1.31], [8.74, 2.81, 7.94], [7.86, 4.32, 5.15], [2.53, 6.63, 9.61], [3.44, 1.19, 3.17], [5.09, 8.71, 2.75], [2.95, 2.25, 6.35], [3.66, 0.83, 8.77], [6.36, 5.85, 0.7], [10.56, 4.55, 9.84], [5.21, 5.57, 6.88], [1.5, 0.93, 0.25], [1.66, 9.4, 4.49], [1.8, 9.42, 7.82]]}}, "density": {"method": "The volume that VASP's r²SCAN+rVV10 gave after the learned potential's quench.", "known_error": "It was 4% from the measured density (root mean square) in 45 oxide glasses and dense films.", "g_per_cm3": 6.03}, "thermal_conductivity": {"method": "Calculated by the harmonic theory of Allen and Feldman, in r²SCAN+rVV10 without spin, by our plane-wave PAW DFT code. That relaxed the cell's atoms again at its volume, to 0.003 eV/Å, and found its force constants by perturbation theory, at 500 eV and Γ. They were interpolated to 4×4×4 wavevectors, with the long-ranged forces of the Born charges. A mode's diffusivity sums its couplings to the others by the heat flux, and we gave that sum's delta function a Gaussian's standard deviation of 1 meV, which is four spacings of the lower half of the modes. The modes have Bose–Einstein statistics, and the structure is frozen at every temperature. Anharmonicity, the long free paths of sound waves, any electrons' heat and a film's interfaces are left out.", "known_error": "It usually reads low, and it failed its check on films. For about 55 bulk oxide glasses at room temperature, it gave a median 0.8 of the measured value, and 0.65 to 1.1 for eight in ten. About a quarter of those were measured as diffusivities, which we multiplied by our own heat capacities. For 19 oxide and nitride films the median was 0.8 too, but that range was 0.5 to 1.6, and it predicted the changes between one laboratory's films no better than assuming none. In–Zn and In–Ga–Zn oxides read 0.45 to 0.75, and no oxide of Hf or Zr could be checked. Other temperatures are nearly unchecked, and the cold values can be much lower still, as Si₃N₄'s was at 100 K.", "at_300_k_w_per_m_k": 0.799, "along_x_y_and_z_at_300_k_w_per_m_k": [0.793, 0.767, 0.836], "by_temperature_w_per_m_k": {"100 K": 0.455, "150 K": 0.596, "200 K": 0.689, "250 K": 0.754, "300 K": 0.799, "400 K": 0.853, "500 K": 0.883, "600 K": 0.901}}, "dielectric_response": {"method": "Perturbation theory in r²SCAN+rVV10 by our DFT code, on a shifted 2×2×2 mesh, with the ions' part from the harmonic modes at Γ. One soft mode can dominate that part in a cell.", "known_error": "These weren't themselves checked against measurements. In 356 oxide cells both constants were a median 2% above those of a method in VASP, whose static constant erred by about 25% against measured oxides. That one was 1.6 to 1.8 times too high for five of nine films with much La or Zr, and only 0.4 to 0.6 of the four highest measured constants, those of Nb₂O₅, SrTa₂O₆, LaLuO₃ and a bismuth borate.", "electronic_dielectric_constant": 4.19, "static_dielectric_constant": 14.2, "mean_born_charges_e": {"Ga": 3.04, "O": -2.06, "Sn": 3.97, "Zn": 2.19}}, "run_times": ["r²SCAN+rVV10 relaxation, perturbation theory with a field and Allen–Feldman sums in our DFT code (98 atoms): 642 s on 16 vCPUs (AMD EPYC)."]}